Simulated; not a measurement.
{"material": "amorphous SiO₂/largely crystalline HfO₂ with an oxide layer of 75% Zr and 25% Al", "family": "dipole layers between amorphous silica and largely crystalline hafnia", "design": {"dopant": "Zr", "codopant": "Al", "share": 25}, "added_cations_1e14_per_cm2": {"Al": 1.81, "Zr": 5.44}, "method": "Learned potentials made this structure. NEP89 quenched the two films, and PET-MAD relaxed them, and then, with every mass set to 25 u, melted the middle of the stack at 5000 K, held it at 3200 K for 4.5 ps, cooled it to 1400 K in 9 ps and then to 100 K, and relaxed it. r²SCAN at 500 eV (PAW, Γ point, dipole correction) then relaxed it for up to 12 steps, towards 0.12 eV/Å. Atoms tagged 0 stayed where the potentials put them, and those tagged 2 moved as one body. The undoped stacks' and crystalline oxides' values were calculated beforehand in the DFT code, with the same PAW files. A threshold shift is the vacuum step of a blank, which is the same stack with a layer of HfO₂, less this stack's.", "check_against_measurements": "This method missed its check: for six elements, differences between mean shifts were 0.32 V off, where 0.25 was allowed and predicting no change gives 0.44. That supports a large change's direction, and not its size. The other quantities are unchecked. Measured with Al alone, in other stacks: +40 mV for each 10¹⁴/cm² (Suarez-Segovia et al., IEEE Electron Device Letters), and +0.12 V for 0.56 nm of its oxide (Zheng et al., IEEE Transactions on Electron Devices, 2022). No measured shift was compared for Zr.", "limits": "There is no silicon channel, gate metal or fixed charge, and the layer was put at the interface by hand. The potentials have no explicit long-range electrostatics. PET-MAD's energies favour large dipoles more than r²SCAN's do, so it probably exaggerates differences between layers. The slab's free faces can set its gap. The melt's height is fixed by an assumed volume for each oxide, which the added thickness mostly repeats.", "note": "This is one small glass. Its step scatters from glass to glass by 0.6 to 1.2 V, depending on the layer, so only the mean of many is a prediction. A state's shares are as the DFT code divides it among the atoms, and another division would give other shares.", "zero_of_the_shifts": "The blank only adds HfO₂ to HfO₂, which should shift nothing, yet its vacuum step lies 0.26 ± 0.05 V from that of the stack with no layer, for an unknown cause. So the zero of these shifts is unsure by about that much, and those from the blank were mostly more negative than the measured ones. This layer's mean shift is negative from the blank and positive from the stack with no layer, so the calculation doesn't show which way it moves a threshold.", "threshold_shift_of_all_cells_V": {"mean": -0.049, "standard_error": 0.066, "cells": 128, "mean_from_the_stack_with_no_layer": 0.216}, "r2SCAN": {"vacuum_step_hafnia_less_silica_eV": 0.543, "slab_gap_eV": 3.108, "highest_filled_state_shares": {"O": 0.96, "Si": 0.0, "Hf": 0.04, "Al": 0.0, "Zr": 0.0}, "lowest_empty_state_shares": {"O": 0.3, "Si": 0.04, "Hf": 0.01, "Al": 0.0, "Zr": 0.65}, "threshold_shift_V": -2.102, "largest_force_left_eV_per_angstrom": 0.063, "dopants": {"Al": {"effective_coordination_number": 4.4, "oxygen_bond_angstrom": 1.798, "share_of_its_oxygens_on_Si": 0.67, "share_of_its_oxygens_on_Hf": 0.44}, "Zr": {"effective_coordination_number": 5.05, "oxygen_bond_angstrom": 2.066, "share_of_its_oxygens_on_Si": 0.33, "share_of_its_oxygens_on_Hf": 0.67}}, "Si_O_Si_bridges": 41, "oxygens_on_one_Si": 14, "O_O_bonds": 0}, "structure_from_the_learned_potentials": {"cell_angstrom": [10.5, 10.5, 29.0], "elements": "O O Si O O O O Si Si O O Si O O O Si O O Si Si Si O O Si O O O Si O O Si Si O O O O O Si Si O O O Si Si O O Si O O Si O O O O O O O O O Si O Si Si O O O O Si Si O O Si O Hf O Hf O Hf Hf O O Hf Hf O O O O Hf O O O O O O O Hf O Hf O Hf O Hf O O Hf O O Hf O O O Hf O Hf O O O O O Hf O O O Hf O O O O Hf Hf O Hf Hf Hf O O O Hf O O O O O Hf Al O O Al Zr O O O Zr Zr O O O O O O O Zr O O Zr Zr O", "tags": "01110100010100111001001000001100110001001010111011101010000110101111011111221112112122221122211211111212211122222222111112111212122112122221122211111111111111111111111", "positions_angstrom": [[2.293, 9.936, 7.239], [7.74, 0.618, 10.022], [5.519, 9.038, 11.36], [2.559, 5.752, 10.473], [10.026, 10.475, 7.444], [0.624, 4.26, 11.453], [7.614, 9.796, 6.136], [3.198, 8.731, 6.645], [0.568, 2.601, 8.712], [10.411, 2.826, 13.462], [9.346, 1.275, 5.347], [1.101, 2.981, 12.35], [1.461, 1.271, 8.72], [9.196, 4.045, 5.479], [5.532, 3.242, 12.61], [6.297, 6.398, 9.874], [6.919, 9.278, 12.156], [6.15, 9.936, 8.291], [1.002, 10.329, 8.139], [7.937, 6.395, 12.298], [3.392, 6.002, 7.521], [3.493, 7.612, 7.798], [10.434, 9.001, 14.156], [0.441, 7.893, 5.845], [5.853, 1.203, 6.33], [0.282, 7.858, 7.486], [1.754, 5.787, 7.588], [6.083, 5.442, 6.787], [6.554, 6.461, 13.103], [5.233, 10.465, 10.591], [0.398, 6.431, 8.297], [9.341, 2.633, 6.268], [7.752, 6.445, 10.668], [3.683, 3.47, 10.83], [2.081, 8.043, 5.573], [0.166, 2.857, 7.17], [4.703, 9.292, 6.163], [2.931, 4.348, 9.725], [6.062, 10.117, 6.675], [10.09, 9.16, 5.263], [5.584, 5.154, 10.613], [6.029, 2.026, 8.79], [4.165, 9.467, 13.909], [9.2, 10.286, 6.039], [0.915, 9.749, 9.758], [1.548, 3.747, 9.19], [0.881, 0.132, 11.14], [9.614, 5.577, 7.701], [9.722, 0.317, 11.513], [4.766, 4.338, 11.743], [9.763, 2.342, 9.656], [6.267, 6.156, 8.23], [4.336, 8.733, 12.452], [4.55, 5.86, 6.32], [1.353, 1.692, 11.384], [10.116, 6.56, 5.333], [7.469, 5.895, 6.013], [5.995, 3.833, 6.79], [8.076, 2.392, 7.248], [6.23, 0.552, 9.456], [1.481, 3.958, 17.189], [9.087, 5.544, 6.124], [8.819, 1.57, 10.71], [3.85, 4.76, 8.491], [1.523, 9.847, 12.386], [2.631, 9.264, 14.673], [5.59, 7.817, 10.281], [1.084, 5.795, 11.128], [6.465, 2.39, 7.273], [8.256, 2.511, 11.841], [0.238, 6.5, 9.918], [1.257, 9.954, 14.019], [3.107, 7.451, 17.383], [8.021, 3.66, 19.252], [4.619, 0.441, 21.727], [8.111, 1.702, 23.306], [9.88, 2.202, 16.32], [1.181, 0.183, 19.456], [10.268, 6.715, 14.28], [6.357, 2.854, 23.735], [6.325, 4.31, 20.076], [3.041, 9.361, 16.922], [9.858, 4.288, 22.204], [5.389, 1.924, 19.122], [4.619, 5.69, 21.722], [9.864, 0.412, 23.68], [1.108, 0.446, 21.723], [4.613, 6.95, 23.303], [9.795, 4.206, 20.029], [4.326, 4.459, 17.801], [9.867, 8.103, 23.733], [8.115, 8.418, 21.92], [4.616, 8.417, 21.915], [6.404, 9.695, 19.985], [6.328, 6.723, 16.271], [4.612, 1.703, 23.306], [4.909, 9.404, 17.823], [4.664, 0.168, 19.496], [2.845, 4.526, 20.066], [6.351, 8.047, 17.794], [3.22, 2.687, 15.659], [1.109, 1.703, 23.305], [8.334, 5.289, 17.938], [1.108, 3.17, 21.913], [1.111, 6.954, 23.3], [8.329, 8.189, 18.257], [1.311, 9.718, 17.7], [9.554, 6.808, 17.514], [6.368, 0.412, 23.678], [4.611, 3.164, 21.911], [2.861, 5.661, 23.665], [9.864, 9.54, 22.207], [8.107, 5.696, 21.723], [2.86, 4.284, 22.201], [8.109, 3.169, 21.915], [1.103, 5.694, 21.72], [4.028, 5.384, 12.783], [4.344, 0.538, 13.72], [5.503, 4.546, 15.125], [7.982, 1.557, 16.132], [5.551, 6.972, 19.132], [2.862, 8.1, 23.731], [2.895, 9.841, 20.076], [4.69, 5.298, 19.569], [0.666, 6.047, 18.377], [6.362, 5.661, 23.679], [5.785, 1.777, 15.759], [6.362, 8.102, 23.737], [1.039, 2.804, 15.45], [6.367, 9.536, 22.209], [8.119, 0.445, 21.725], [1.106, 4.037, 19.215], [8.188, 10.422, 19.348], [6.36, 4.287, 22.206], [9.958, 9.781, 20.002], [9.859, 2.854, 23.733], [2.862, 0.411, 23.674], [8.113, 6.95, 23.307], [2.86, 2.852, 23.731], [3.463, 0.833, 17.792], [8.581, 1.809, 19.277], [1.114, 8.42, 21.909], [9.858, 5.662, 23.675], [2.865, 9.536, 22.206], [2.419, 5.249, 13.628], [4.976, 8.596, 14.986], [7.128, 3.172, 17.361], [8.752, 3.458, 13.213], [2.019, 5.945, 16.692], [3.138, 6.222, 14.933], [8.904, 7.612, 12.865], [1.212, 0.897, 14.655], [4.667, 2.444, 14.263], [8.618, 9.704, 13.058], [8.126, 0.371, 14.453], [0.56, 7.266, 16.067], [7.656, 0.08, 17.413], [1.232, 6.414, 12.639], [8.856, 6.167, 15.573], [7.979, 3.365, 14.77], [0.953, 4.985, 14.802], [7.298, 4.776, 16.089], [2.369, 3.414, 13.279], [1.186, 2.083, 19.188], [5.136, 6.476, 14.532], [4.642, 2.505, 17.355], [8.901, 5.194, 12.859]]}, "structure_after_r2SCAN": {"cell_angstrom": [10.5, 10.5, 29.0], "elements": "O O Si O O O O Si Si O O Si O O O Si O O Si Si Si O O Si O O O Si O O Si Si O O O O O Si Si O O O Si Si O O Si O O Si O O O O O O O O O Si O Si Si O O O O Si Si O O Si O Hf O Hf O Hf Hf O O Hf Hf O O O O Hf O O O O O O O Hf O Hf O Hf O Hf O O Hf O O Hf O O O Hf O Hf O O O O O Hf O O O Hf O O O O Hf Hf O Hf Hf Hf O O O Hf O O O O O Hf Al O O Al Zr O O O Zr Zr O O O O O O O Zr O O Zr Zr O", "tags": "01110100010100111001001000001100110001001010111011101010000110101111011111221112112122221122211211111212211122222222111112111212122112122221122211111111111111111111111", "positions_angstrom": [[2.293, 9.936, 7.239], [7.783, 0.57, 9.941], [5.59, 8.978, 11.34], [2.58, 5.707, 10.468], [10.026, 10.475, 7.444], [0.649, 4.184, 11.403], [7.614, 9.796, 6.136], [3.198, 8.731, 6.645], [0.568, 2.601, 8.712], [10.44, 2.703, 13.392], [9.346, 1.275, 5.347], [1.124, 2.893, 12.291], [1.461, 1.271, 8.72], [9.196, 4.045, 5.479], [5.594, 3.092, 12.492], [6.348, 6.34, 9.876], [6.982, 9.219, 12.137], [6.15, 9.936, 8.291], [1.002, 10.329, 8.139], [7.993, 6.277, 12.263], [3.392, 6.002, 7.521], [3.493, 7.612, 7.798], [10.506, 8.848, 14.142], [0.441, 7.893, 5.845], [5.853, 1.203, 6.33], [0.282, 7.858, 7.486], [1.754, 5.787, 7.588], [6.083, 5.442, 6.787], [6.577, 6.36, 12.993], [5.285, 10.424, 10.6], [0.398, 6.431, 8.297], [9.341, 2.633, 6.268], [7.82, 6.355, 10.627], [3.717, 3.39, 10.747], [2.081, 8.043, 5.573], [0.166, 2.857, 7.17], [4.703, 9.292, 6.163], [2.94, 4.312, 9.712], [6.062, 10.117, 6.675], [10.09, 9.16, 5.263], [5.637, 5.068, 10.564], [6.029, 2.026, 8.79], [4.224, 9.315, 13.85], [9.2, 10.286, 6.039], [0.928, 9.7, 9.705], [1.556, 3.746, 9.147], [0.893, 0.05, 11.11], [9.614, 5.577, 7.701], [9.744, 0.234, 11.471], [4.823, 4.215, 11.674], [9.774, 2.316, 9.655], [6.267, 6.156, 8.23], [4.394, 8.598, 12.39], [4.55, 5.86, 6.32], [1.382, 1.596, 11.34], [10.116, 6.56, 5.333], [7.469, 5.895, 6.013], [5.995, 3.833, 6.79], [8.076, 2.392, 7.248], [6.248, 0.545, 9.458], [1.605, 3.697, 17.096], [9.087, 5.544, 6.124], [8.847, 1.489, 10.692], [3.85, 4.76, 8.491], [1.536, 9.702, 12.306], [2.685, 9.092, 14.57], [5.664, 7.769, 10.252], [1.103, 5.728, 11.115], [6.465, 2.39, 7.273], [8.251, 2.39, 11.828], [0.261, 6.468, 9.916], [1.314, 9.796, 13.947], [3.166, 7.212, 17.361], [8.082, 3.362, 19.09], [4.715, 0.126, 21.504], [8.207, 1.388, 23.083], [9.936, 2.005, 16.215], [1.284, -0.083, 19.262], [10.338, 6.569, 14.282], [6.453, 2.539, 23.512], [6.387, 4.072, 19.853], [3.106, 9.107, 16.809], [9.953, 3.973, 21.981], [5.493, 1.669, 18.956], [4.714, 5.376, 21.499], [9.96, 0.097, 23.458], [1.203, 0.131, 21.5], [4.709, 6.635, 23.081], [9.864, 3.817, 19.846], [4.404, 4.302, 17.61], [9.962, 7.788, 23.51], [8.21, 8.104, 21.697], [4.712, 8.102, 21.692], [6.49, 9.413, 19.782], [6.437, 6.559, 16.105], [4.708, 1.388, 23.084], [4.948, 9.172, 17.683], [4.745, -0.082, 19.326], [3.0, 4.213, 19.861], [6.5, 7.964, 17.562], [3.317, 2.513, 15.503], [1.204, 1.388, 23.082], [8.451, 4.99, 17.849], [1.204, 2.855, 21.691], [1.206, 6.639, 23.077], [8.471, 7.934, 18.202], [1.345, 9.49, 17.489], [9.662, 6.536, 17.482], [6.463, 0.097, 23.455], [4.707, 2.85, 21.689], [2.956, 5.346, 23.443], [9.96, 9.225, 21.984], [8.202, 5.381, 21.5], [2.955, 3.969, 21.978], [8.204, 2.854, 21.693], [1.198, 5.379, 21.497], [4.077, 5.246, 12.714], [4.421, 0.374, 13.645], [5.576, 4.379, 14.985], [8.024, 1.322, 16.268], [5.754, 6.772, 18.867], [2.957, 7.786, 23.509], [2.981, 9.532, 19.856], [4.81, 5.161, 19.372], [0.772, 5.751, 18.305], [6.458, 5.346, 23.456], [5.854, 1.559, 15.701], [6.457, 7.787, 23.514], [1.09, 2.622, 15.372], [6.462, 9.221, 21.986], [8.215, 0.13, 21.502], [1.218, 3.757, 19.115], [8.281, 10.063, 19.149], [6.456, 3.972, 21.983], [10.064, 9.518, 19.803], [9.954, 2.54, 23.51], [2.957, 0.096, 23.451], [8.208, 6.636, 23.085], [2.956, 2.537, 23.508], [3.493, 0.613, 17.673], [8.561, 1.458, 18.664], [1.209, 8.105, 21.687], [9.953, 5.347, 23.453], [2.96, 9.221, 21.984], [2.473, 5.105, 13.576], [5.01, 8.438, 14.942], [7.089, 3.004, 17.246], [8.773, 3.312, 13.2], [2.137, 5.701, 16.646], [3.2, 6.074, 14.865], [8.952, 7.476, 12.862], [1.287, 0.757, 14.528], [4.8, 2.28, 14.189], [8.681, 9.584, 13.08], [8.212, 0.221, 14.48], [0.653, 7.058, 16.048], [7.568, -0.44, 17.2], [1.273, 6.308, 12.629], [8.936, 5.977, 15.538], [8.016, 3.161, 14.744], [1.023, 4.814, 14.754], [7.349, 4.597, 16.006], [2.407, 3.308, 13.18], [1.249, 1.812, 19.018], [5.188, 6.306, 14.447], [4.658, 2.311, 17.26], [8.907, 5.042, 12.815]]}, "run_times": ["melt and quench of 2 cells with the learned potential PET-MAD, 64 runs (167 atoms): 2,811 to 7,148 s each on 4 vCPUs (AMD EPYC, Intel Xeon).", "r²SCAN relaxation, 128 runs (167 atoms): 130 to 963 s each on 16 vCPUs (AMD EPYC, Intel Xeon).", "HSE06 single point, 4 runs (167 atoms): 444 to 1,041 s each on 16 vCPUs (AMD EPYC, Intel Xeon)."]}